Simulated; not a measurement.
{"formula": "LaSnF7", "space_group": "P2_1", "property": "effective masses", "method": {"name": "r²SCAN without spin–orbit coupling or phonons, as the bare bands' conductivity masses, averaged over each edge's carriers at 300 K", "program": "The DFT code and BoltzTraP2 26.3.1", "known_error": "We have no test on bands as narrow as its holes', whose masses depend strongly on the functional, and whose real carriers often hop as small polarons, while in our tests the electrons' masses of 12 semiconductors were 8% off HSE06's."}, "notes": ["A carrier's mass is the harmonic mean over directions.", "The distance to the next band is the least at one k-point, among the states within 0.1 eV of the edge.", "A density-of-states mass gives the effective density of states at 300 K, and can lie under the conductivity mass where a band isn't parabolic.", "Values are capped at 50 mₑ. A heavier mass is only rough, and the interpolation's noise can make it far too light.", "Coordinates of k are in the reciprocal axes of the conventional cell.", "The remaining notes are on the crystal's structure and ground state.", "The gap of a halide in r²SCAN is typically 25 to 35% too narrow, by our tests."], "caution": "The crystal's structure or ground state is in some doubt; see the notes after the results.", "values": {"electron_mass_mₑ": 0.98, "electron_masses_by_direction_mₑ": {"at 11° from [10−1]": 0.88, "along b": 0.99, "at 6° from [101]": 1.1}, "electron_density_of_states_mass_mₑ": 0.94, "effective_density_of_conduction_states_at_300_K_per_cm3": 2.3e+19, "conduction_bottom_at": "Γ", "distance_to_the_next_conduction_band_eV": 0.39, "hole_mass_mₑ": 22, "hole_masses_by_direction_mₑ": {"along b": 7.5, "at 14° from a": "over 50", "at 14° from the normal to the ab plane": "over 50"}, "hole_density_of_states_mass_mₑ": 18, "effective_density_of_valence_states_at_300_K_per_cm3": 1.9e+21, "valence_top_at": "zone-boundary point k = (0.5, 0, 0)", "distance_to_the_next_valence_band_eV": 0.0}, "structure": {"cell": {"a": 6.29, "b": 5.808, "c": 8.459, "beta": 102.05}, "sites": [["La", "2a", 0.1621, 0, 0.1884], ["Sn", "2a", 0.3073, 0.0106, 0.7228], ["F", "2a", 0.0609, 0.7977, 0.7123], ["F", "2a", 0.0643, 0.6709, 0.0305], ["F", "2a", 0.1113, 0.2795, 0.7077], ["F", "2a", 0.2613, 0.001, 0.4861], ["F", "2a", 0.3588, 0.021, 0.9607], ["F", "2a", 0.4524, 0.729, 0.2739], ["F", "2a", 0.4781, 0.258, 0.2609]], "relaxed_in": "r²SCAN", "starting_structure": "a guess, made by putting other elements into another crystal's structure, and relaxing or resizing it with learned potentials"}, "ground_state": {"method": "r²SCAN", "program": "dft", "energy_above_hull_meV_per_atom": 6, "magnetic_order": "none"}, "notes_on_the_results": {"notes": ["The valence band comes within 0.02 eV of its top at Γ too.", "Holes, whose edge lies at the zone-boundary point k = (0.5, 0, 0): 7.55 mₑ along b, 430 at 14° from a and 980 at 14° from the normal to the ab plane, with a harmonic mean of 22.1. Their band comes within 0.02 eV of that edge at Γ, where the gap counts as direct. Their density-of-states mass, with all bands and valleys, is 18.0 mₑ. At the edge's own wavevector, the next band lies 0.15 eV lower. Among the states within 0.1 eV of the edge, that vertical distance falls to zero.", "The remaining notes are on the crystal's structure and ground state.", "The crystal lies 6 meV per atom above another structure of this formula, one from the Materials Project in space group P2_1/c."]}, "run_times": {"this_property": ["r²SCAN single point with band energies, 5 runs (18 atoms, 36 k-points): from 13 s (bands at 56 k-points) to 36 s (bands at 320 k-points) on 16 vCPUs (AMD EPYC), summing to 1.9 min.", "BoltzTraP2, band interpolation and Boltzmann transport (18 atoms, 8 bands, 390 irreducible k-points): 7 s on 4 vCPUs (Intel Xeon).", "Together these used 31 vCPU-minutes."]}}